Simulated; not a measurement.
{"formula": "Ba3SrTa2O9", "space_group": "P-3m1", "property": "Bader charges", "method": {"name": "r²SCAN, with Bader's analysis of the density", "program": "our DFT code", "known_error": "In our tests on over 100 crystals, our DFT code's and VASP's mean charges of an element differed by 0.01 e in the median, and by about 0.3 e at most, in perchlorates, where our DFT code's match a calculation with all the electrons."}, "notes": ["Sites are numbered by element in the order of the structure's list, and are given only where an element's atoms differ by 0.05 e or more.", "A Bader charge is not an oxidation state: in a salt it's usually smaller, and in an alloy it also counts how the atoms share the space.", "Our own script averages the atoms' charges, and gives any maximum of the density on a bond between two like atoms of a non-metal or metalloid to those atoms.", "The values leave out spin–orbit coupling.", "The remaining notes are on the crystal's structure and ground state.", "In a wide-gap oxide of Ti, V, Nb, Ta, Mo or W, the gap in r²SCAN is typically 0 to 15% below the measured edge of absorption, by our tests.", "With spin–orbit coupling a gap in r²SCAN is usually too narrow, so it needn't be nearer the real one than the gap without."], "values": {"mean_charges_e": {"Ba": 1.6, "Sr": 1.58, "Ta": 2.96, "O": -1.37}, "charges_of_unlike_sites_e": {"O1": -1.41, "O2": -1.35}, "mean_basin_volumes_Å3": {"Ba": 23.7, "Sr": 15.0, "Ta": 9.1, "O": 14.3}}, "structure": {"cell": {"a": 5.962, "c": 7.572}, "sites": [["Ba", "1a", 0, 0, 0], ["Ba", "2d", "1/3", "2/3", 0.3107], ["Sr", "1b", 0, 0, 0.5], ["Ta", "2d", "1/3", "2/3", 0.8354], ["O", "3e", 0.5, 0, 0], ["O", "6i", 0.1781, 0.8219, 0.7001]], "relaxed_in": "r²SCAN", "starting_structure": "a calculated one from the Materials Project"}, "ground_state": {"method": "r²SCAN", "program": "our DFT code", "energy_above_hull_meV_per_atom": 0, "magnetic_order": "none"}, "run_times": {"this_property": ["Our DFT code, r²SCAN single point with Bader charges (15 atoms, 240 k-points): 12 s on 4 vCPUs (AMD EPYC)."]}}